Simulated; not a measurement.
{"formula": "BaMnO(BO3)", "space_group": "Pnma", "property": "band gap and magnetic moments under pressure", "method": {"name": "r²SCAN+U (U = 1.7 eV on Mn), from cells of slightly less and more volume with the shape and atoms relaxed, at 0 K", "program": "dft", "known_error": "In our tests of r²SCAN on nine mostly stiff crystals without moments, the gap's dE/d ln V was on average 1.0 eV from the measured one and its dE/dP 7 meV per GPa, though a soft crystal's error per GPa can be many times that, and those tests say nothing of a magnet's slopes."}, "notes": ["The remaining notes are on the crystal's structure and ground state.", "In our tests on oxides, the gap in r²SCAN with a U missed measured ones by 0.5 eV on average, and was about as often too wide as too narrow.", "r²SCAN+U can choose the wrong magnetic order, or give one to a crystal that really has none."], "caution": "The crystal's structure or ground state is in some doubt; see the notes after the results.", "structure": {"cell": {"a": 6.45, "b": 6.137, "c": 9.028}, "sites": [["Ba", "4c", 0.0111, 0.25, 0.3693], ["Mn", "4a", 0, 0, 0], ["B", "4c", 0.2876, 0.25, 0.7414], ["O", "4c", 0.2477, 0.25, 0.8909], ["O", "4c", 0.406, 0.25, 0.4035], ["O", "8d", 0.1924, 0.5532, 0.1666]], "relaxed_in": "r²SCAN+U (U = 1.7 eV on Mn)", "starting_structure": "a guess, made by putting other elements into another crystal's structure, and relaxing or resizing it with learned potentials"}, "values": {"gap_slope_with_pressure_meV_per_GPa": -18.2, "gap_slope_with_log_volume_eV": 1.66, "least_direct_gap_slope_with_log_volume_eV": 1.66, "log_moment_slope_with_log_volume": 0.13, "hydrostatic_bulk_modulus_GPa": 91.4}, "ground_state": {"method": "r²SCAN+U", "program": "dft", "energy_above_hull_meV_per_atom": 0, "band_gap_eV": 1.98, "magnetic_order": "ferromagnetic", "kind_of_order_is_decided_in_this_method": false}, "notes_on_the_results": {"notes": ["With 2% less and more volume (steps of 0.02 in ln V), and the shape and atoms relaxed, in the same magnetic order, the pressure changes by +1.94 and −1.71 GPa, which is a bulk modulus of 91.4 GPa. Each 1% of volume changes a by 0.42%, b by 0.21% and c by 0.37%.", "The r²SCAN+U gap changes by −31 meV when squeezed and by +36 meV when stretched, so dE/d ln V is 1.66 eV and dE/dP is −18.2 meV per GPa.", "The gap stays direct, so the least direct gap has nearly the same slope.", "The integral of the spin density's size, which is 0.60 μB per atom, changes by −0.25% when squeezed and by +0.25% when stretched, so d ln m/d ln V is 0.13. The net moment doesn't change.", "The remaining notes are on the crystal's structure and ground state.", "The magnetic order is undecided, since the lowest states are too close to rank with confidence.", "The gap depends on the order: in r²SCAN+U and on the same k-points, another state, with opposed spins and no net moment, has a gap that is 0.19 eV wider."]}, "run_times": {"this_property": ["r²SCAN+U relaxation in a fixed cell, 6 runs (28 atoms, 96 k-points, spin-polarised): from 29 s (1 step) to 70 s (6 steps) on 16 vCPUs (AMD EPYC), summing to 4.7 min.", "r²SCAN+U single point with band energies, 3 runs (28 atoms, 96 k-points, bands at 47 k-points, spin-polarised): 40 to 44 s each on 16 vCPUs (AMD EPYC), summing to 2.1 min.", "Together these used 1.8 vCPU-hours."]}}